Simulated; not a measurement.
{"formula": "Ca6Sb3As", "space_group": "P2_1/c", "property": "refractive index and optical absorption", "method": {"name": "r²SCAN+rVV10 by independent particles, moved to HSE06's gap, without excitons, local fields, phonons or spin–orbit coupling", "program": "dft", "known_error": "In our tests on 54 crystals with direct gaps over 1.2 eV, it missed the refractive index measured below the gap by 3% on average, while Abbe numbers were about a quarter too high, and absorption near the edge was often only half the measured."}, "notes": ["If p, d or f levels of Sb form a band edge, spin–orbit coupling mixes them, which can brighten a weak or forbidden transition, though not one that parity forbids, and can shrink the spread between polarisations.", "The onsets share the error of HSE06's gap. In our tests on 150 semiconductors to which it gave 1 to 4 eV, HSE06 missed the measured gap by 0.3 eV on average, and was up to about 1 eV too narrow in ionic ones.", "The remaining notes are on the crystal's structure and ground state.", "The gap in r²SCAN+rVV10 is typically 20 to 30% too narrow, by our tests."], "caution": "Some of these results are doubtful; see the notes after them.", "structure": {"cell": {"a": 7.615, "b": 8.109, "c": 13.138, "beta": 124.8}, "sites": [["Ca", "4e", 0.1299, 0.1819, 0.4367], ["Ca", "4e", 0.2421, 0.701, 0.4237], ["Ca", "4e", 0.4003, 0.073, 0.2574], ["Sb", "2a", 0, 0, 0], ["Sb", "4e", 0.2222, 0.0742, 0.7461], ["As", "2d", 0.5, 0, 0.5]], "relaxed_in": "r²SCAN+rVV10", "starting_structure": "a calculated one from the Alexandria database"}, "values": {"refractive_index_at_long_wavelengths": 2.85, "electronic_permittivity": 8.15, "refractive_index_at_589_nm": 3.97, "refractive_index_at_589_nm_by_polarisation": {"at 19° from c": 3.77, "at 16° from a": 4.01, "along b": 4.13}, "birefringence_at_long_wavelengths": 0.063, "birefringence_at_589_nm": 0.356, "abbe_number": null, "onset_of_direct_absorption_at_1_per_μm_eV": 1.89, "onset_above_band_gap_eV": 0.37, "onset_of_direct_absorption_at_10_per_μm_eV": 2.12, "direct_absorption_at_589_nm_per_μm": 8.6, "efficiency_of_an_ideal_solar_cell_0.5_μm_thick_by_direct_absorption_percent": 20.5}, "ground_state": {"method": "r²SCAN+rVV10", "program": "dft", "energy_above_hull_meV_per_atom": 73, "magnetic_order": "none"}, "notes_on_the_results": {"notes": ["Every transition is moved up by 0.23 eV, which makes the least direct gap 1.52 eV, as in HSE06. That is also its band gap.", "The transition across r²SCAN+rVV10's least direct gap, at Γ, is forbidden or nearly so: its Kane energy 2|p|²/m is under 0.01 eV. The first transition at that point whose mean Kane energy is 1 eV or more lies 0.29 eV higher.", "Direct absorption that is under 1 per μm, but can still matter in a thick piece, begins at the least direct gap of 1.52 eV.", "Some polarisation reaches 1 per μm at 1.83 eV, and at 1.95 eV all of them do, a spread of 0.11 eV. The first polarisation lies along b and the last perpendicular to the bc plane, 90° apart.", "Up to 9 eV, the mean ε₂, smoothed by 0.1 eV, has a peak of 13 at 3.2 eV.", "Light of 589 nm lies above the direct gap, so the index there is the real part of a complex one, which we haven't tested and which can change fast with the wavelength. The mean index rises by 0.2619 from 656 to 486 nm, for an Abbe number of 11.4, which doesn't count, since the crystal absorbs at or near those wavelengths.", "Sunlight (AM1.5G) offers 28.5 mA/cm² above the band gap of 1.52 eV, of which a film 500 nm thick on a mirror, with no reflection at its front, absorbs 18.4. With only the radiative loss of a perfect absorber with that gap, a film's efficiency would be 20.5%.", "Spin–orbit coupling, which is left out, narrows the least direct gap by 0.09 eV, and may move the onsets by as much."]}, "run_times": {"this_property": ["HSE06 single point with band energies (20 atoms, 24 k-points, bands at 6 k-points): 43 s on 32 vCPUs (AMD EPYC).", "r²SCAN+rVV10 single point with independent-particle optics (20 atoms, 36 k-points, 295 bands, k·p interpolation between the k-points): 63 s on 16 vCPUs (AMD EPYC).", "r²SCAN+rVV10 single point with independent-particle optics (20 atoms, 36 k-points, 1 k-point for the optics, 93 empty bands): 29 s on 16 vCPUs (AMD EPYC).", "Together these used 47 vCPU-minutes."]}}